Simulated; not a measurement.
{"formula": "TaO2F", "space_group": "Imma", "property": "dielectric response", "method": {"name": "r²SCAN perturbation theory, at 0 K", "program": "dft"}, "notes": ["The indices and the reflectance, at normal incidence, hold well below the gap and above the vibrations, and the polarisability is by Clausius and Mossotti's relation. A single permittivity is a mean over directions, and the single index and the reflectance follow from the mean electronic permittivity. The principal indices are listed lowest first, and the birefringence is their spread.", "Tensors have x along a and y in the plane of a and b, and a Born tensor is that of the atom at its site's listed position, with a row for each direction of the field. An element's sites are numbered in the structure's order.", "The listed frequencies are harmonic, at Γ and transverse, with each degenerate set given once, and a negative one is imaginary. Stability away from Γ wasn't calculated.", "The values leave out spin–orbit coupling.", "The remaining notes are on the crystal's structure and ground state.", "In a wide-gap oxide of Ti, V, Nb, Ta, Mo or W, the gap in r²SCAN is typically 0 to 15% below the measured edge of absorption, by our tests.", "With spin–orbit coupling a gap in r²SCAN is usually too narrow, so it needn't be nearer the real one than the gap without."], "caution": "Some of these results are doubtful; see the notes after them.", "values": {"static_permittivity": null, "electronic_permittivity": 3.93, "ionic_permittivity": null, "refractive_index": 1.98, "principal_refractive_indices": [1.815, 1.95, 2.163], "birefringence": 0.349, "reflectance_below_the_gap": 0.108, "electronic_polarisability_Å3_per_formula_unit": 7.15, "static_permittivity_tensor": null, "electronic_permittivity_tensor": [[3.8, 0, 0], [0, 4.68, 0], [0, 0, 3.29]], "born_charges_e": [{"site": "Ta", "mean": 7.81, "tensor": [[7.6, 0, 0], [0, 9.42, 0], [0, 0, 6.42]]}, {"site": "O1", "mean": -3.22, "tensor": [[-1.15, 0, 0], [0, -7.29, -0.65], [0, -1.31, -1.22]]}, {"site": "O2", "mean": -2.95, "tensor": [[-4.63, 0, -3.18], [0, -1.19, 0], [-2.5, 0, -3.01]]}, {"site": "F", "mean": -1.64, "tensor": [[-1.81, 0, 1.22], [0, -0.93, 0], [1.34, 0, -2.19]]}], "infrared_active_frequencies_cm-1": [-28, -27, 135, 137, 141, 161, 200, 340, 381, 430, 442, 547, 680, 688, 1050], "permittivity_that_each_adds": null, "other_optical_frequencies_cm-1": [-15, 221, 265, 275, 299, 396], "highest_polar_longitudinal_frequency_cm-1": 1081}, "structure": {"cell": {"a": 5.615, "b": 7.666, "c": 5.637}, "sites": [["Ta", "4e", 0, 0.25, 0.0288], ["O", "4a", 0, 0, 0], ["O", "4c", 0.25, 0.25, 0.25], ["F", "4d", 0.25, 0.25, 0.75]], "relaxed_in": "r²SCAN", "starting_structure": "a calculated one from the Open Quantum Materials Database"}, "ground_state": {"method": "r²SCAN", "program": "dft", "energy_above_hull_meV_per_atom": 38, "magnetic_order": "none"}, "notes_on_the_results": {"notes": ["The static permittivity is too unsure to count as a result. A polar vibration, at 28i cm⁻¹, is too near zero to tell whether the crystal would distort, since for such a vibration a real frequency under 31 cm⁻¹ can't be told from an imaginary one. From the electrons and the real vibrations alone, the static permittivity would be 43.6 along a, 74.8 along b and 22.6 along c, with a mean of 47.0. That leaves out a polar vibration that came out imaginary or at zero, so a real crystal's value may be far higher for a field along that vibration's dipole.", "The lowest optical vibration's kinetic energy is 67% O and 33% F, and the highest one's 96% O.", "By site, the lowest vibration's kinetic energy is 45% O1, 33% F and 22% O2.", "The structure's symmetry forbids piezoelectricity.", "The remaining notes are on the crystal's structure and ground state.", "The crystal lies 38 meV per atom above another structure of this formula, one from our own calculations in space group P3_121."], "on_the_method": {"known_error": "In our tests against measurements, in r²SCAN, electronic permittivities under 5, in transition metals' compounds, were typically 10% off (4 crystals)."}}, "run_times": {"this_property": ["r²SCAN DFPT Γ-point phonons, permittivity and Born charges with their ground state (8 atoms, 4×4×4 k-mesh, further k-points of its own for the field's response): 14 s on 16 vCPUs (AMD EPYC).", "r²SCAN DFPT Γ-point phonons with their ground state (8 atoms, 300 k-points): 19 s on 16 vCPUs (AMD EPYC).", "Together these used 8.8 vCPU-minutes."]}}